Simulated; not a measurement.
{"formula": "KCuThS3", "space_group": "Cmcm", "property": "Seebeck coefficient against doping and temperature", "of": {"carriers": "holes"}, "method": {"name": "Boltzmann equation at a constant relaxation time, on HSE06's bands with spin–orbit coupling", "program": "The DFT code and BoltzTraP2 26.3.1", "known_error": "In our only tests with gaps over 1 eV in r²SCAN, on three oxides and TiCoSb, whose gaps reach 2.2 eV, it fell short of all 14 measured coefficients, typically by a third. Our tests had bands that were fitted to HSE06's levels at fewer k-points. Our checks add no k-points between the lines that a note describes, so a value can occasionally be off by several times what they show, above all where many bands cross near an edge, as in a supercell."}, "notes": ["Each mass is that of one parabolic band with as many holes and the same conductivity or Seebeck coefficient.", "The values without an axis are for grains of all orientations side by side.", "While one sign of carrier conducts, the coefficient depends on how the relaxation time changes with energy, and not on its length. The second set of values has scattering in proportion to the density of states, which in doped crystals missed measurements by more, nearly always falling short, and sometimes had the wrong sign.", "Doping only moves the Fermi level in the static crystal's bands, which is crude at 10²¹ per cm³. Phonon drag and polarons are left out, and whether the crystal can be so doped or so heated isn't calculated.", "The remaining notes are on the crystal's structure and ground state.", "r²SCAN puts Cu's and Ag's filled d levels too high, so such a compound's gap is typically 0.6 to 1.1 eV too narrow, and can close."], "caution": "Some of these results are doubtful; see the notes after them.", "values": {"net_doping_per_cm3": [1e+18, 1e+19, 1e+20, 1e+21], "seebeck_coefficient_microvolt_per_K": {"300 K": [666, 468, 278, 126], "600 K": [777, 578, 382, 196], "900 K": [824, 626, 428, 234]}, "seebeck_coefficient_with_scattering_by_density_of_states_microvolt_per_K": {"300 K": [563, 366, 180, 67], "600 K": [696, 498, 304, 136], "900 K": [763, 565, 368, 183]}, "seebeck_coefficient_by_axis_microvolt_per_K": {"a": {"300 K": [661, 463, 273, 121], "600 K": [764, 566, 369, 181], "900 K": [808, 610, 412, 217]}, "b": {"300 K": [718, 521, 331, 165], "600 K": [805, 606, 408, 211], "900 K": [828, 630, 431, 231]}, "c": {"300 K": [671, 474, 282, null], "600 K": [806, 608, 412, null], "900 K": [null, null, null, null]}}, "conductivity_over_relaxation_time_1e18_per_ohm_m_s": {"300 K": [0.012, 0.12, 1.1, 8.8], "600 K": [0.0086, 0.086, 0.84, 7.7], "900 K": [0.007, 0.07, 0.7, 6.6]}, "conductivity_over_relaxation_time_by_axis_1e18_per_ohm_m_s": {"a": {"300 K": [0.027, 0.27, 2.5, 19], "600 K": [0.018, 0.18, 1.8, 16], "900 K": [0.014, 0.14, 1.4, 12]}, "b": {"300 K": [0.0018, 0.018, 0.18, 1.9], "600 K": [0.0019, 0.019, 0.19, 1.9], "900 K": [0.0016, 0.016, 0.16, 1.6]}, "c": {"300 K": [0.0076, 0.076, 0.72, null], "600 K": [0.006, 0.06, 0.6, null], "900 K": [null, null, null, null]}}, "fermi_level_below_the_valence_band_top_eV": {"300 K": [-0.13, -0.07, -0.01, 0.07], "600 K": [-0.34, -0.22, -0.1, 0.04], "900 K": [-0.57, -0.39, -0.21, -0.02]}, "conductivity_mass_in_electron_masses": {"300 K": [2.3, 2.3, 2.5, 3.2], "600 K": [3.3, 3.3, 3.3, 3.7], "900 K": [4.0, 4.0, 4.0, 4.3]}, "seebeck_mass_in_electron_masses": {"300 K": [3.8, 3.8, 4.0, 4.8], "600 K": [4.5, 4.5, 4.5, 4.6], "900 K": [4.3, 4.3, 4.3, 4.3]}, "highest_power_factor_over_relaxation_time_1e10_W_per_m_K2_s": {"300 K": 14, "600 K": 30, "900 K": 36}, "doping_at_that_power_factor_per_cm3": {"300 K": 9e+20, "600 K": 1e+21, "900 K": 1e+21}, "seebeck_coefficient_at_that_power_factor_microvolt_per_K": {"300 K": 130, "600 K": 196, "900 K": 234}, "gap_of_these_bands_eV": 2.98}, "structure": {"cell": {"a": 4.085, "b": 13.931, "c": 10.594}, "sites": [["K", "4c", 0, 0.256, 0.25], ["Cu", "4c", 0, 0.5314, 0.25], ["Th", "4a", 0, 0, 0], ["S", "4c", 0, 0.936, 0.25], ["S", "8f", 0, 0.3747, 0.5701]], "relaxed_in": "r²SCAN", "starting_structure": "a measured one from the Crystallography Open Database"}, "ground_state": {"method": "r²SCAN", "program": "dft", "energy_above_hull_meV_per_atom": 0, "magnetic_order": "none"}, "notes_on_the_results": {"notes": ["HSE06's levels were calculated at every k-point. A rough fit to them, from r²SCAN's bands, served only to choose the first of those k-points.", "The bands have a gap of 2.98 eV, against a gap of 2.24 eV in r²SCAN with spin–orbit coupling. HSE06 places f bands only roughly, so these results would be unreliable if the narrow f bands of Th lay near a band edge, which this calculation doesn't tell.", "Within 0.3 eV of their top, the valence bands have maxima at Γ (one valley), at the zone-boundary point k = (0, 1, 0) (one valley, 0.04 eV lower), at the zone-boundary point k = (0, 0, 0.5) (one valley, 0.08 eV lower), at a point near k = (0, 0, 0.36) (2 valleys, 0.11 eV lower) and further off at other points. Here k is in the reciprocal axes of the conventional cell. Valleys with a barrier of under 15 meV between them count as one. Where two bands cross, the interpolation can make the crossing look like a valley.", "The sums count the calculated bands' states within 1.2 eV of the band edges, with BoltzTraP2's limit on the Fermi function's argument (fd._FD_XMAX) set to 60. For the second set, our script finds the mean squared velocity at each energy in bins of 0.005 meV, on up to eight randomly shifted k-meshes.", "BoltzTraP2 interpolated the bands from 335 k-points that symmetry leaves distinct, and misses further points near the edges by about 1 meV. The crystal's lattice planes lie up to 10.6 Å apart, so each k-point near a band edge was put on a line of 12 across the zone, at right angles to those planes. As a check, the sums were repeated with lines of half as many, and with a Fourier series that is smoother from one line to the next, each time with other random shifts. That changes the given tables of Seebeck coefficients and conductivities by 5% or less, with a coefficient's size taken as at least 86 μV/K and at most 500. Any that it changes by over 5%, or doesn't give, is null, as is an axis's coefficient wherever its conductivity is. So is any mass or power factor that rests on one, or itself changes by over 10%, or whose best doping isn't settled.", "The highest power factor is sought among the dopings of 10¹⁷ to 10²¹ per cm³ that give the coefficient the carriers' own sign, and leave the Fermi level within 0.5 eV of the gap. At 600 and 900 K it is still rising at one of those limits."]}, "run_times": {"this_property": ["r²SCAN+SOC single point with band energies, 6 runs (12 atoms, 48 k-points): from 12 s (bands at 8 k-points) to 28 s (bands at 78 k-points) on 16 vCPUs (AMD EPYC), summing to 1.8 min.", "Gaussian-process model of a hybrid's correction to the bands, 4 runs: 1 to 2 s each on 4 vCPUs (AMD EPYC), summing to 5 s.", "HSE06+SOC single point with band energies, 3 runs (12 atoms, 12 k-points, light settings): from 87 s (bands at 14 k-points) to 1.9 min (bands at 18 k-points) on 16 vCPUs (AMD EPYC), summing to 4.8 min.", "HSE06+SOC single point with band energies, 4 runs (12 atoms, 12 k-points, light settings): from 4.6 min (bands at 5 k-points) to 31 min (bands at 176 k-points) on 16 vCPUs (Intel Xeon), summing to 75 min.", "BoltzTraP2, band interpolation and Boltzmann transport, 3 runs (12 atoms): from 19 s (14 bands, 228 irreducible k-points) to 21 s (15 bands, 335 irreducible k-points) on 4 vCPUs (AMD EPYC), summing to 60 s.", "BoltzTraP2, band interpolation and search for valleys (12 atoms, 15 bands, 132 irreducible k-points): 3 s on 4 vCPUs (AMD EPYC).", "Together these used 22 vCPU-hours."]}}